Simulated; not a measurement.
{"formula": "Fe3Co4", "space_group": "Cm", "property": "electric field gradients and quadrupole couplings", "method": {"name": "r²SCAN", "program": "dft", "known_error": "In our tests on 74 crystals, none a known magnet or with a U, 83 quadrupole couplings lay typically 10% from the measured ones, but small ones can be far off, and in four salts with nearly degenerate d orbitals Fe's Mössbauer splittings were mostly 1.6 to 3 times too large."}, "notes": ["The gradients are for atoms at rest. Vzz is the tensor's principal value of largest size. A coupling is the size of eQVzz/h, for the isotope's tabulated quadrupole moment Q (Stone, IAEA, INDC(NDS)-0833, 2021). A site's number counts its element's sites in the structure's order.", "The gradients are those of the magnetic state, whose order, uneven filling of the orbitals or slight distortion can give a site a gradient or an asymmetry that the structure's symmetry forbids. Where it makes a site's atoms differ, the largest is given. An NQR line leaves out the hyperfine field of that order, which would split it.", "The remaining notes are on the crystal's structure and ground state.", "r²SCAN puts the magnetic metals Cr, Fe and Co too low in energy beside many of their compounds, so one that has been made can seem unstable, most of all where that element is among its competing phases.", "r²SCAN can give a metal moments that are too large, or that the real one lacks, and can choose the wrong order."], "caution": "Some of these results are doubtful; see the notes after them.", "structure": {"cell": {"a": 8.473, "b": 3.994, "c": 4.707, "beta": 95.65}, "sites": [["Fe", "2a", 0, 0, 0], ["Fe", "2a", 0.1413, 0, 0.5627], ["Fe", "2a", 0.4293, 0, 0.7048], ["Co", "2a", 0.2853, 0, 0.1353], ["Co", "2a", 0.5721, 0, 0.2774], ["Co", "2a", 0.7133, 0, 0.8499], ["Co", "2a", 0.8566, 0, 0.4204]], "relaxed_in": "r²SCAN", "starting_structure": "a calculated one from the Alexandria database"}, "values": {"sites": {"Fe1": {"Vzz_1e21_V_per_m2": 0.83, "asymmetry": 0.81}, "Fe2": {"Vzz_1e21_V_per_m2": 1.05, "asymmetry": 0.75}, "Fe3": {"Vzz_1e21_V_per_m2": 1.16, "asymmetry": 0.09}, "Co1": {"Vzz_1e21_V_per_m2": -1.18, "asymmetry": 0.73, "Vzz_axis": "at 57° to its shortest bond (to Fe)", "isotope": "59Co", "quadrupole_coupling_size_MHz": 11.9, "highest_NQR_line_MHz": 2.41}, "Co2": {"Vzz_1e21_V_per_m2": 1.38, "asymmetry": 0.21, "Vzz_axis": "along a", "isotope": "59Co", "quadrupole_coupling_size_MHz": 14.0, "highest_NQR_line_MHz": 2.99}, "Co3": {"Vzz_1e21_V_per_m2": 1.38, "asymmetry": 0.15, "Vzz_axis": "at 19° to its shortest bond (to Co)", "isotope": "59Co", "quadrupole_coupling_size_MHz": 14.0, "highest_NQR_line_MHz": 2.99}, "Co4": {"Vzz_1e21_V_per_m2": 0.36, "asymmetry": 0.7, "Vzz_axis": "at 82° to its shortest bond (to Fe)", "isotope": "59Co", "quadrupole_coupling_size_MHz": 3.63, "highest_NQR_line_MHz": 0.736}}}, "ground_state": {"method": "r²SCAN", "program": "dft", "energy_above_hull_meV_per_atom": 71, "magnetic_order": "ferromagnetic"}, "notes_on_the_results": {"notes": ["At Co4, a coarser mesh of k-points changes the gradient by 5%.", "By Löwdin's projections, Co1's d orbitals hold 7.72 electrons, and dxy + dx²−y² − (dxz + dyz)/2 − dz² is −0.04, with z along the axis of Vzz; Co2's d orbitals hold 7.75 electrons, and dxy + dx²−y² − (dxz + dyz)/2 − dz² is +0.04, with z along the axis of Vzz; Co3's d orbitals hold 7.72 electrons, and dxy + dx²−y² − (dxz + dyz)/2 − dz² is +0.04, with z along the axis of Vzz. These counts move charge from anions to cations, so they compare only between sites with like neighbours, and to about 0.03 electron. A positive imbalance makes Vzz more positive, but uneven p orbitals, which aren't counted, often outweigh it.", "At Fe1, Fe2 and Fe3, a coarser mesh of k-points may change the gradient by up to a quarter, or by 0.04 × 10²¹ V/m² where it is small.", "Where the asymmetry is near 1, Vzz's sign and axis say little.", "The remaining notes are on the crystal's structure and ground state.", "The crystal lies 71 meV per atom above another structure of this formula, one from Alexandria in space group I4/mmm."]}, "run_times": {"this_property": ["r²SCAN single point with electric field gradients, 2 runs (7 atoms, spin-polarised): 2.5 min (2,376 k-points) and 8.4 min (5,400 k-points) on 16 vCPUs (Intel Xeon).", "r²SCAN single point (7 atoms, 1,200 k-points, spin-polarised): 2.2 min on 16 vCPUs (Intel Xeon).", "Together these used 3.5 vCPU-hours."]}}